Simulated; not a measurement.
{"material": "amorphous Ta₀.₈Mg₀.₂O₁.₃₄N₀.₅₇ on GaN", "family": "amorphous insulators on GaN and silicon carbide", "design": {"channel": "GaN", "host": "Ta", "guest": "Mg", "share": 0.2, "nitrogen": 0.3}, "what": "one periodic stack of amorphous Ta₀.₈Mg₀.₂O₁.₃₄N₀.₅₇ and GaN(0001), with two interfaces", "formula": "Ga120Mg8Ta30H18N144O56", "method": "Quenched from the melt with the learned potential PET-MAD, and partly relaxed in r²SCAN with the channel's inner planes held. The barriers use this stack's line-up, HSE06 edges for the channel, and dielectric-dependent PBE0 edges for the vibrating glass. The channel is two mirrored halves, whose backs are capped with hydrogen and face each other across a gap.", "check_against_measurements": {"summary": "Barriers for holes were compared with 18 photoemission values from three groups, mostly of simple oxides on GaN. A change of insulator within one group's values was 0.63 eV off, against 1.03 eV for predicting no change, but among the metal oxides alone it was hardly better than predicting no change. Barriers for electrons failed the same check (1.6 eV off, no better than no change), and oxynitrides, the interface's own dipole and the other properties are unchecked.", "properties": {"barrier for holes": {"bar": "missed, with an error in a change of 0.63 eV, where 0.5 was allowed and predicting no change gives 1.03", "least_change_taken_as_resolved": "0.65 eV"}}, "failed": {"barrier for electrons": "an error in a change of 1.63 eV, against a bar of 0.50 and 1.60 for predicting no change"}}, "known_limit": "Against 12 measured cases on GaN and SiC, ten of this method's conduction edges were within about 0.8 eV, as often high as low. MgO's was about 3 eV too low, and that of an oxide of Al and Ti 1.5 eV too high. So a change in the barrier for electrons between insulators was no better than predicting none.", "caveats": ["By our own rule, a cell is partly crystallised if its cations' strongest Bragg peak is over half a perfect crystal's. Glassy ones have 0.15 to 0.4 of it, and some lie between.", "The hybrid's gaps of these glasses can miss those of real films by about 2 eV either way. Silica's is 9.9 eV against a measured 8.9 (Afanas'ev and Stesmans, 2000), and MgO's barriers on GaN are 2.3 eV for holes and 0.1 for electrons, against a measured 1.2 and 2.8 (Supardan and colleagues, 2019)."], "against_photoemission": "This very pair wasn't compared. In the check's Ta₂O₅ on GaN, the insulator's conduction edge over the channel's valence edge is 0.78 eV above one group's measured value, and the barrier for holes is 0.44 eV above one group's measured value. Nitrogen moves the valence edge, and this design may miss by another amount.", "quench_ps": 13.8, "partly_crystallised": false, "strongest_bragg_peak_of_the_cations": 0.297, "barriers_ev": {"electrons": -0.124, "holes": 0.887}, "r2scan_gap_at_one_k_point_ev": 1.156, "largest_force_left_ev_angstrom": 0.115, "structure_from_learned_potential": {"lattice_angstrom": [[9.567, 5.524, 0.0], [-9.567, 5.524, 0.0], [0.0, 0.0, 46.954]], "sites_fractional": [["Ga", 0.9993, 0.5013, 0.5982], ["Ga", 0.1648, 0.8334, 0.5985], ["Ga", 0.9995, 0.9977, 0.5974], ["Ga", 0.1719, 0.3352, 0.5988], ["Ga", 0.3334, 0.6676, 0.5976], ["Ga", 0.3335, 0.1652, 0.5984], ["Ga", 0.4996, 0.4997, 0.5968], ["Ga", 0.6674, 0.8294, 0.5973], ["Ga", 0.5008, 0.9972, 0.5967], ["Ga", 0.6685, 0.3347, 0.5966], ["Ga", 0.8323, 0.6642, 0.5974], ["Ga", 0.8352, 0.1661, 0.5969], ["N", 0.1655, 0.6674, 0.5843], ["N", 0.3326, 0.997, 0.5841], ["N", 0.1667, 0.1664, 0.5845], ["N", 0.3337, 0.5003, 0.5834], ["N", 0.501, 0.8315, 0.5835], ["N", 0.4995, 0.3332, 0.5837], ["N", 0.6666, 0.6645, 0.5832], ["N", 0.834, 0.9984, 0.5836], ["N", 0.6685, 0.1666, 0.5833], ["N", 0.8342, 0.4998, 0.5831], ["N", 0.9987, 0.8312, 0.5837], ["N", 0.0034, 0.3348, 0.5855], ["Ga", 0.1665, 0.667, 0.5427], ["Ga", 0.3329, 0.9994, 0.5425], ["Ga", 0.1669, 0.1669, 0.5428], ["Ga", 0.3333, 0.5, 0.5423], ["Ga", 0.5, 0.8329, 0.5422], ["Ga", 0.4997, 0.3333, 0.5423], ["Ga", 0.6667, 0.6664, 0.5421], ["Ga", 0.8335, 0.9995, 0.5422], ["Ga", 0.6669, 0.1667, 0.542], ["Ga", 0.8336, 0.5002, 0.5421], ["Ga", 0.0, 0.8329, 0.5424], ["Ga", 0.001, 0.3339, 0.5429], ["N", 0.0, 0.5, 0.5286], ["N", 0.1667, 0.8333, 0.5286], ["N", 0.0, 0.0, 0.5286], ["N", 0.1667, 0.3333, 0.5286], ["N", 0.3333, 0.6667, 0.5286], ["N", 0.3333, 0.1667, 0.5286], ["N", 0.5, 0.5, 0.5286], ["N", 0.6667, 0.8333, 0.5286], ["N", 0.5, 0.0, 0.5286], ["N", 0.6667, 0.3333, 0.5286], ["N", 0.8333, 0.6667, 0.5286], ["N", 0.8333, 0.1667, 0.5286], ["Ga", 0.0, 0.5, 0.4869], ["Ga", 0.1667, 0.8333, 0.4869], ["Ga", 0.0, 0.0, 0.4869], ["Ga", 0.1667, 0.3333, 0.4869], ["Ga", 0.3333, 0.6667, 0.4869], ["Ga", 0.3333, 0.1667, 0.4869], ["Ga", 0.5, 0.5, 0.4869], ["Ga", 0.6667, 0.8333, 0.4869], ["Ga", 0.5, 0.0, 0.4869], ["Ga", 0.6667, 0.3333, 0.4869], ["Ga", 0.8333, 0.6667, 0.4869], ["Ga", 0.8333, 0.1667, 0.4869], ["N", 0.1667, 0.6667, 0.4733], ["N", 0.3333, 1.0, 0.4733], ["N", 0.1667, 0.1667, 0.4733], ["N", 0.3333, 0.5, 0.4733], ["N", 0.5, 0.8333, 0.4733], ["N", 0.5, 0.3333, 0.4733], ["N", 0.6667, 0.6667, 0.4733], ["N", 0.8333, 1.0, 0.4733], ["N", 0.6667, 0.1667, 0.4733], ["N", 0.8333, 0.5, 0.4733], ["N", 0.0, 0.8333, 0.4733], ["N", 1.0, 0.3333, 0.4733], ["Ga", 0.1667, 0.6667, 0.4316], ["Ga", 0.3333, 1.0, 0.4316], ["Ga", 0.1667, 0.1667, 0.4316], ["Ga", 0.3333, 0.5, 0.4316], ["Ga", 0.5, 0.8333, 0.4316], ["Ga", 0.5, 0.3333, 0.4316], ["Ga", 0.6667, 0.6667, 0.4316], ["Ga", 0.8333, 1.0, 0.4316], ["Ga", 0.6667, 0.1667, 0.4316], ["Ga", 0.8333, 0.5, 0.4316], ["Ga", 0.0, 0.8333, 0.4316], ["Ga", 1.0, 0.3333, 0.4316], ["N", 0.0, 0.5, 0.418], ["N", 0.1667, 0.8333, 0.418], ["N", 0.0, 0.0, 0.418], ["N", 0.1667, 0.3333, 0.418], ["N", 0.3333, 0.6667, 0.418], ["N", 0.3333, 0.1667, 0.418], ["N", 0.5, 0.5, 0.418], ["N", 0.6667, 0.8333, 0.418], ["N", 0.5, 0.0, 0.418], ["N", 0.6667, 0.3333, 0.418], ["N", 0.8333, 0.6667, 0.418], ["N", 0.8333, 0.1667, 0.418], ["Ga", 0.0, 0.5, 0.3763], ["Ga", 0.1667, 0.8333, 0.3763], ["Ga", 0.0, 0.0, 0.3763], ["Ga", 0.1667, 0.3333, 0.3763], ["Ga", 0.3333, 0.6667, 0.3763], ["Ga", 0.3333, 0.1667, 0.3763], ["Ga", 0.5, 0.5, 0.3763], ["Ga", 0.6667, 0.8333, 0.3763], ["Ga", 0.5, 0.0, 0.3763], ["Ga", 0.6667, 0.3333, 0.3763], ["Ga", 0.8333, 0.6667, 0.3763], ["Ga", 0.8333, 0.1667, 0.3763], ["N", 0.1667, 0.6667, 0.3627], ["N", 0.3333, 1.0, 0.3627], ["N", 0.1667, 0.1667, 0.3627], ["N", 0.3333, 0.5, 0.3627], ["N", 0.5, 0.8333, 0.3627], ["N", 0.5, 0.3333, 0.3627], ["N", 0.6667, 0.6667, 0.3627], ["N", 0.8333, 1.0, 0.3627], ["N", 0.6667, 0.1667, 0.3627], ["N", 0.8333, 0.5, 0.3627], ["N", 0.0, 0.8333, 0.3627], ["N", 1.0, 0.3333, 0.3627], ["H", 0.3333, 1.0, 0.3409], ["H", 0.1667, 0.1667, 0.3409], ["H", 0.3333, 0.5, 0.3409], ["H", 0.5, 0.8333, 0.3409], ["H", 0.6667, 0.6667, 0.3409], ["H", 0.6667, 0.1667, 0.3409], ["H", 0.8333, 0.5, 0.3409], ["H", 0.0, 0.8333, 0.3409], ["H", 1.0, 0.3333, 0.3409], ["Ga", 0.0017, 0.5025, 0.998], ["Ga", 0.1695, 0.8387, 0.0003], ["Ga", 0.0028, 0.003, 0.0007], ["Ga", 0.1683, 0.3376, 0.9997], ["Ga", 0.3365, 0.6716, 0.9999], ["Ga", 0.3353, 0.171, 0.9995], ["Ga", 0.5025, 0.5035, 0.0001], ["Ga", 0.6662, 0.8352, 0.0005], ["Ga", 0.5007, 0.0018, 0.9994], ["Ga", 0.6691, 0.3355, 0.0005], ["Ga", 0.8345, 0.668, 0.0024], ["Ga", 0.8342, 0.1723, 0.9997], ["N", 0.1682, 0.6703, 0.0128], ["N", 0.3362, 0.0059, 0.0136], ["N", 0.1693, 0.1714, 0.0138], ["N", 0.3342, 0.5034, 0.0135], ["N", 0.5009, 0.836, 0.0144], ["N", 0.5019, 0.3364, 0.0133], ["N", 0.6675, 0.6693, 0.0141], ["N", 0.8344, 0.0025, 0.0129], ["N", 0.6662, 0.1671, 0.0139], ["N", 0.836, 0.5024, 0.0141], ["N", 0.0021, 0.8361, 0.014], ["N", 0.0024, 0.3359, 0.0137], ["Ga", 0.1665, 0.6666, 0.0547], ["Ga", 0.3344, 0.0012, 0.0551], ["Ga", 0.1675, 0.1678, 0.0552], ["Ga", 0.3331, 0.5004, 0.0551], ["Ga", 0.4999, 0.8337, 0.0554], ["Ga", 0.5003, 0.3335, 0.055], ["Ga", 0.6664, 0.667, 0.0555], ["Ga", 0.8334, 0.0006, 0.0549], ["Ga", 0.6665, 0.1663, 0.0551], ["Ga", 0.8342, 0.4998, 0.0553], ["Ga", 0.0009, 0.834, 0.0555], ["Ga", 0.0005, 0.3338, 0.0549], ["N", 0.0, 0.5, 0.0689], ["N", 0.1667, 0.8333, 0.0689], ["N", 0.0, 0.0, 0.0689], ["N", 0.1667, 0.3333, 0.0689], ["N", 0.3333, 0.6667, 0.0689], ["N", 0.3333, 0.1667, 0.0689], ["N", 0.5, 0.5, 0.0689], ["N", 0.6667, 0.8333, 0.0689], ["N", 0.5, 0.0, 0.0689], ["N", 0.6667, 0.3333, 0.0689], ["N", 0.8333, 0.6667, 0.0689], ["N", 0.8333, 0.1667, 0.0689], ["Ga", 0.0, 0.5, 0.1106], ["Ga", 0.1667, 0.8333, 0.1106], ["Ga", 0.0, 0.0, 0.1106], ["Ga", 0.1667, 0.3333, 0.1106], ["Ga", 0.3333, 0.6667, 0.1106], ["Ga", 0.3333, 0.1667, 0.1106], ["Ga", 0.5, 0.5, 0.1106], ["Ga", 0.6667, 0.8333, 0.1106], ["Ga", 0.5, 0.0, 0.1106], ["Ga", 0.6667, 0.3333, 0.1106], ["Ga", 0.8333, 0.6667, 0.1106], ["Ga", 0.8333, 0.1667, 0.1106], ["N", 0.1667, 0.6667, 0.1243], ["N", 0.3333, 1.0, 0.1243], ["N", 0.1667, 0.1667, 0.1243], ["N", 0.3333, 0.5, 0.1243], ["N", 0.5, 0.8333, 0.1243], ["N", 0.5, 0.3333, 0.1243], ["N", 0.6667, 0.6667, 0.1243], ["N", 0.8333, 1.0, 0.1243], ["N", 0.6667, 0.1667, 0.1243], ["N", 0.8333, 0.5, 0.1243], ["N", 0.0, 0.8333, 0.1243], ["N", 1.0, 0.3333, 0.1243], ["Ga", 0.1667, 0.6667, 0.1659], ["Ga", 0.3333, 1.0, 0.1659], ["Ga", 0.1667, 0.1667, 0.1659], ["Ga", 0.3333, 0.5, 0.1659], ["Ga", 0.5, 0.8333, 0.1659], ["Ga", 0.5, 0.3333, 0.1659], ["Ga", 0.6667, 0.6667, 0.1659], ["Ga", 0.8333, 1.0, 0.1659], ["Ga", 0.6667, 0.1667, 0.1659], ["Ga", 0.8333, 0.5, 0.1659], ["Ga", 0.0, 0.8333, 0.1659], ["Ga", 1.0, 0.3333, 0.1659], ["N", 0.0, 0.5, 0.1796], ["N", 0.1667, 0.8333, 0.1796], ["N", 0.0, 0.0, 0.1796], ["N", 0.1667, 0.3333, 0.1796], ["N", 0.3333, 0.6667, 0.1796], ["N", 0.3333, 0.1667, 0.1796], ["N", 0.5, 0.5, 0.1796], ["N", 0.6667, 0.8333, 0.1796], ["N", 0.5, 0.0, 0.1796], ["N", 0.6667, 0.3333, 0.1796], ["N", 0.8333, 0.6667, 0.1796], ["N", 0.8333, 0.1667, 0.1796], ["Ga", 0.0, 0.5, 0.2213], ["Ga", 0.1667, 0.8333, 0.2213], ["Ga", 0.0, 0.0, 0.2213], ["Ga", 0.1667, 0.3333, 0.2213], ["Ga", 0.3333, 0.6667, 0.2213], ["Ga", 0.3333, 0.1667, 0.2213], ["Ga", 0.5, 0.5, 0.2213], ["Ga", 0.6667, 0.8333, 0.2213], ["Ga", 0.5, 0.0, 0.2213], ["Ga", 0.6667, 0.3333, 0.2213], ["Ga", 0.8333, 0.6667, 0.2213], ["Ga", 0.8333, 0.1667, 0.2213], ["N", 0.1667, 0.6667, 0.2349], ["N", 0.3333, 1.0, 0.2349], ["N", 0.1667, 0.1667, 0.2349], ["N", 0.3333, 0.5, 0.2349], ["N", 0.5, 0.8333, 0.2349], ["N", 0.5, 0.3333, 0.2349], ["N", 0.6667, 0.6667, 0.2349], ["N", 0.8333, 1.0, 0.2349], ["N", 0.6667, 0.1667, 0.2349], ["N", 0.8333, 0.5, 0.2349], ["N", 0.0, 0.8333, 0.2349], ["N", 1.0, 0.3333, 0.2349], ["H", 0.3333, 1.0, 0.2566], ["H", 0.1667, 0.1667, 0.2566], ["H", 0.3333, 0.5, 0.2566], ["H", 0.5, 0.8333, 0.2566], ["H", 0.6667, 0.6667, 0.2566], ["H", 0.6667, 0.1667, 0.2566], ["H", 0.8333, 0.5, 0.2566], ["H", 0.0, 0.8333, 0.2566], ["H", 1.0, 0.3333, 0.2566], ["O", 0.7112, 0.0019, 0.8632], ["O", 0.35, 0.6845, 0.9599], ["O", 0.8887, 0.2462, 0.7368], ["Ta", 0.6833, 0.1716, 0.7143], ["Mg", 0.0989, 0.1204, 0.7188], ["Ta", 0.8464, 0.1732, 0.8897], ["N", 0.6629, 0.9952, 0.6962], ["N", 0.6583, 0.496, 0.6854], ["Ta", 0.5099, 0.3511, 0.7071], ["O", 0.4695, 0.3807, 0.7487], ["N", 0.495, 0.9961, 0.808], ["O", 0.7298, 0.9766, 0.7812], ["Ta", 0.1967, 0.9694, 0.7594], ["Mg", 0.1548, 0.5064, 0.9327], ["N", 0.3188, 0.4129, 0.8006], ["N", 0.0947, 0.5216, 0.7392], ["N", 0.6727, 0.3364, 0.6373], ["Ta", 0.6754, 0.3789, 0.773], ["O", 0.6771, 0.3427, 0.734], ["N", 0.4983, 0.8428, 0.9121], ["O", 0.8497, 0.0433, 0.9138], ["O", 0.9863, 0.9772, 0.7524], ["O", 0.1384, 0.8202, 0.6384], ["N", 0.5004, 0.6505, 0.6863], ["Ta", 0.5252, 0.8945, 0.8727], ["O", 0.8234, 0.797, 0.6853], ["O", 0.6863, 0.3319, 0.9619], ["Mg", 0.6694, 0.0114, 0.9394], ["Mg", 0.1608, 0.6737, 0.6605], ["Ta", 0.2364, 0.7369, 0.7342], ["O", 0.4999, 0.5271, 0.637], ["O", 0.0152, 0.9872, 0.6366], ["N", 0.2864, 0.4184, 0.8546], ["Ta", 0.5051, 0.6721, 0.9373], ["N", 0.9903, 0.4776, 0.959], ["O", 0.3385, 0.5148, 0.9179], ["Ta", 0.4392, 0.3914, 0.8646], ["Ta", 0.1312, 0.33, 0.8278], ["Ta", 0.6792, 0.9907, 0.6536], ["N", 0.526, 0.1837, 0.6946], ["O", 0.4926, 0.9798, 0.9606], ["O", 0.1743, 0.1692, 0.9167], ["Ta", 0.0155, 0.3762, 0.7652], ["O", 0.172, 0.5046, 0.6826], ["Mg", 0.8876, 0.7946, 0.726], ["N", 0.671, 0.8275, 0.6383], ["N", 0.8406, 0.3643, 0.7845], ["N", 0.4253, 0.7611, 0.7406], ["O", 0.0284, 0.0185, 0.9617], ["O", 0.1752, 0.338, 0.959], ["N", 0.3476, 0.1592, 0.6383], ["O", 0.9921, 0.3282, 0.9122], ["O", 0.9795, 0.5119, 0.6376], ["Ta", 0.0012, 0.8396, 0.6619], ["O", 0.8674, 0.8369, 0.8085], ["O", 0.1992, 0.6914, 0.9173], ["O", 0.2541, 0.7813, 0.6976], ["Ta", 0.331, 0.8506, 0.9339], ["N", 0.5712, 0.5556, 0.8405], ["N", 0.8384, 0.3359, 0.6878], ["O", 0.4959, 0.7352, 0.796], ["O", 0.664, 0.6793, 0.9144], ["Ta", 0.4368, 0.5972, 0.824], ["Ta", 0.8298, 0.3568, 0.9376], ["O", 0.0703, 0.7949, 0.7413], ["Ta", 0.5177, 0.9116, 0.7756], ["Ta", 0.3026, 0.287, 0.772], ["Ta", 0.0129, 0.3639, 0.7017], ["Ta", 0.8223, 0.4843, 0.6614], ["O", 0.9684, 0.3013, 0.8515], ["O", 0.0167, 0.1512, 0.809], ["O", 0.2098, 0.3436, 0.6383], ["O", 0.9761, 0.6634, 0.6809], ["O", 0.3486, 0.3226, 0.6895], ["Ta", 0.5744, 0.793, 0.7147], ["Ta", 0.8303, 0.68, 0.9249], ["O", 0.5249, 0.2599, 0.7965], ["O", 0.9979, 0.847, 0.9156], ["O", 0.6411, 0.8233, 0.9611], ["O", 0.7055, 0.7793, 0.7358], ["Ta", 0.3347, 0.5225, 0.6587], ["N", 0.8175, 0.6569, 0.6382], ["N", 0.0879, 0.4489, 0.8059], ["O", 0.1416, 0.2854, 0.7552], ["O", 0.431, 0.7244, 0.8517], ["O", 0.2683, 0.1243, 0.7358], ["O", 0.2249, 0.1031, 0.79], ["O", 0.0945, 0.9842, 0.6888], ["O", 0.3002, 0.9853, 0.9146], ["Ta", 0.3408, 0.3522, 0.9373], ["O", 0.6049, 0.0722, 0.7485], ["O", 0.324, 0.187, 0.9595], ["N", 0.4832, 0.5063, 0.9599], ["O", 0.8315, 0.1399, 0.6364], ["O", 0.4546, 0.3652, 0.9034], ["Mg", 0.9995, 0.173, 0.9409], ["O", 0.4138, 0.2298, 0.8475], ["Ta", 0.6685, 0.663, 0.6611], ["Ta", 0.8972, 0.9848, 0.7873], ["Mg", 0.1844, 0.1702, 0.659], ["O", 0.7119, 0.2592, 0.8386], ["O", 0.7299, 0.5572, 0.7819], ["Ta", 0.1572, 0.0071, 0.9343], ["O", 0.1937, 0.8745, 0.9613], ["O", 0.8872, 0.5564, 0.8332], ["O", 0.8242, 0.5151, 0.9147], ["O", 0.8305, 0.1751, 0.9604], ["O", 0.8315, 0.6789, 0.963], ["O", 0.4584, 0.0173, 0.8642], ["N", 0.3236, 0.9035, 0.7632], ["Mg", 0.7712, 0.6398, 0.82], ["Ta", 0.5202, 0.1432, 0.8315], ["N", 0.7116, 0.1924, 0.9079], ["Ta", 0.5084, 0.1682, 0.6525], ["Ta", 0.895, 0.4015, 0.8248], ["N", 0.3159, 0.6485, 0.6372], ["O", 0.0421, 0.2185, 0.6927], ["N", 0.5266, 0.0105, 0.6378]]}, "structure_after_r2scan": {"lattice_angstrom": [[9.567, 5.524, 0.0], [-9.567, 5.524, 0.0], [0.0, 0.0, 46.954]], "sites_fractional": [["Ga", 0.997, 0.4993, 0.5981], ["Ga", 0.163, 0.8314, 0.5984], ["Ga", 0.9982, 0.9958, 0.5972], ["Ga", 0.1705, 0.3327, 0.5987], ["Ga", 0.3311, 0.6654, 0.5974], ["Ga", 0.3325, 0.1632, 0.5984], ["Ga", 0.4981, 0.4988, 0.5968], ["Ga", 0.6665, 0.8288, 0.5971], ["Ga", 0.4994, 0.9956, 0.5966], ["Ga", 0.6667, 0.3329, 0.5965], ["Ga", 0.8303, 0.6626, 0.5975], ["Ga", 0.8335, 0.1645, 0.5969], ["N", 0.1636, 0.6655, 0.5843], ["N", 0.3314, 0.9952, 0.5841], ["N", 0.1658, 0.1645, 0.5845], ["N", 0.3323, 0.4986, 0.5835], ["N", 0.4996, 0.83, 0.5836], ["N", 0.4981, 0.3323, 0.5839], ["N", 0.6651, 0.6634, 0.5832], ["N", 0.8333, 0.9976, 0.5836], ["N", 0.6672, 0.1653, 0.5833], ["N", 0.8326, 0.4984, 0.5832], ["N", 0.9973, 0.8294, 0.5837], ["N", 0.0021, 0.3333, 0.5856], ["Ga", 0.1662, 0.6669, 0.5426], ["Ga", 0.3327, 0.9991, 0.5425], ["Ga", 0.1668, 0.1667, 0.5427], ["Ga", 0.3332, 0.4998, 0.5422], ["Ga", 0.4999, 0.8328, 0.5422], ["Ga", 0.4996, 0.3333, 0.5423], ["Ga", 0.6666, 0.6663, 0.542], ["Ga", 0.8335, 0.9995, 0.5422], ["Ga", 0.6668, 0.1666, 0.542], ["Ga", 0.8334, 0.5002, 0.5421], ["Ga", 0.9998, 0.8327, 0.5423], ["Ga", 0.0008, 0.3338, 0.5429], ["N", 0.0, 0.5, 0.5286], ["N", 0.1667, 0.8333, 0.5286], ["N", 0.0, 0.0, 0.5286], ["N", 0.1667, 0.3333, 0.5286], ["N", 0.3333, 0.6667, 0.5286], ["N", 0.3333, 0.1667, 0.5286], ["N", 0.5, 0.5, 0.5286], ["N", 0.6667, 0.8333, 0.5286], ["N", 0.5, 0.0, 0.5286], ["N", 0.6667, 0.3333, 0.5286], ["N", 0.8333, 0.6667, 0.5286], ["N", 0.8333, 0.1667, 0.5286], ["Ga", 0.0, 0.5, 0.4869], ["Ga", 0.1667, 0.8333, 0.4869], ["Ga", 0.0, 0.0, 0.4869], ["Ga", 0.1667, 0.3333, 0.4869], ["Ga", 0.3333, 0.6667, 0.4869], ["Ga", 0.3333, 0.1667, 0.4869], ["Ga", 0.5, 0.5, 0.4869], ["Ga", 0.6667, 0.8333, 0.4869], ["Ga", 0.5, 0.0, 0.4869], ["Ga", 0.6667, 0.3333, 0.4869], ["Ga", 0.8333, 0.6667, 0.4869], ["Ga", 0.8333, 0.1667, 0.4869], ["N", 0.1667, 0.6667, 0.4733], ["N", 0.3333, 1.0, 0.4733], ["N", 0.1667, 0.1667, 0.4733], ["N", 0.3333, 0.5, 0.4733], ["N", 0.5, 0.8333, 0.4733], ["N", 0.5, 0.3333, 0.4733], ["N", 0.6667, 0.6667, 0.4733], ["N", 0.8333, 1.0, 0.4733], ["N", 0.6667, 0.1667, 0.4733], ["N", 0.8333, 0.5, 0.4733], ["N", 0.0, 0.8333, 0.4733], ["N", 1.0, 0.3333, 0.4733], ["Ga", 0.1667, 0.6667, 0.4316], ["Ga", 0.3333, 1.0, 0.4316], ["Ga", 0.1667, 0.1667, 0.4316], ["Ga", 0.3333, 0.5, 0.4316], ["Ga", 0.5, 0.8333, 0.4316], ["Ga", 0.5, 0.3333, 0.4316], ["Ga", 0.6667, 0.6667, 0.4316], ["Ga", 0.8333, 1.0, 0.4316], ["Ga", 0.6667, 0.1667, 0.4316], ["Ga", 0.8333, 0.5, 0.4316], ["Ga", 0.0, 0.8333, 0.4316], ["Ga", 1.0, 0.3333, 0.4316], ["N", 0.0, 0.5, 0.418], ["N", 0.1667, 0.8333, 0.418], ["N", 0.0, 0.0, 0.418], ["N", 0.1667, 0.3333, 0.418], ["N", 0.3333, 0.6667, 0.418], ["N", 0.3333, 0.1667, 0.418], ["N", 0.5, 0.5, 0.418], ["N", 0.6667, 0.8333, 0.418], ["N", 0.5, 0.0, 0.418], ["N", 0.6667, 0.3333, 0.418], ["N", 0.8333, 0.6667, 0.418], ["N", 0.8333, 0.1667, 0.418], ["Ga", 0.0, 0.5, 0.3763], ["Ga", 0.1667, 0.8333, 0.3763], ["Ga", 0.0, 0.0, 0.3763], ["Ga", 0.1667, 0.3333, 0.3763], ["Ga", 0.3333, 0.6667, 0.3763], ["Ga", 0.3333, 0.1667, 0.3763], ["Ga", 0.5, 0.5, 0.3763], ["Ga", 0.6667, 0.8333, 0.3763], ["Ga", 0.5, 0.0, 0.3763], ["Ga", 0.6667, 0.3333, 0.3763], ["Ga", 0.8333, 0.6667, 0.3763], ["Ga", 0.8333, 0.1667, 0.3763], ["N", 0.1667, 0.6667, 0.3627], ["N", 0.3333, 1.0, 0.3627], ["N", 0.1667, 0.1667, 0.3627], ["N", 0.3333, 0.5, 0.3627], ["N", 0.5, 0.8333, 0.3627], ["N", 0.5, 0.3333, 0.3627], ["N", 0.6667, 0.6667, 0.3627], ["N", 0.8333, 1.0, 0.3627], ["N", 0.6667, 0.1667, 0.3627], ["N", 0.8333, 0.5, 0.3627], ["N", 0.0, 0.8333, 0.3627], ["N", 1.0, 0.3333, 0.3627], ["H", 0.3333, 1.0, 0.3409], ["H", 0.1667, 0.1667, 0.3409], ["H", 0.3333, 0.5, 0.3409], ["H", 0.5, 0.8333, 0.3409], ["H", 0.6667, 0.6667, 0.3409], ["H", 0.6667, 0.1667, 0.3409], ["H", 0.8333, 0.5, 0.3409], ["H", 0.0, 0.8333, 0.3409], ["H", 1.0, 0.3333, 0.3409], ["Ga", 0.0005, 0.5012, 0.9977], ["Ga", 0.1689, 0.8379, 0.0006], ["Ga", 0.0026, 0.0022, 0.0009], ["Ga", 0.1679, 0.3369, 0.9999], ["Ga", 0.3361, 0.6711, 0.9999], ["Ga", 0.3348, 0.1705, 0.9995], ["Ga", 0.5018, 0.5028, 0.0001], ["Ga", 0.6652, 0.8339, 0.0007], ["Ga", 0.5002, 0.0009, 0.9994], ["Ga", 0.6691, 0.3349, 0.0007], ["Ga", 0.8339, 0.6674, 0.0023], ["Ga", 0.8338, 0.1713, 0.9999], ["N", 0.1677, 0.6696, 0.0127], ["N", 0.3358, 0.0054, 0.0135], ["N", 0.1691, 0.1708, 0.0138], ["N", 0.3339, 0.5031, 0.0135], ["N", 0.5005, 0.8355, 0.0144], ["N", 0.5017, 0.3358, 0.0132], ["N", 0.6669, 0.6685, 0.0141], ["N", 0.834, 0.0015, 0.0128], ["N", 0.6659, 0.1665, 0.0139], ["N", 0.8356, 0.5019, 0.0141], ["N", 0.0017, 0.8353, 0.014], ["N", 0.002, 0.3353, 0.0136], ["Ga", 0.1664, 0.6664, 0.0546], ["Ga", 0.3343, 0.0012, 0.0551], ["Ga", 0.1674, 0.1678, 0.0552], ["Ga", 0.333, 0.5004, 0.0551], ["Ga", 0.4998, 0.8337, 0.0554], ["Ga", 0.5002, 0.3335, 0.055], ["Ga", 0.6662, 0.6668, 0.0556], ["Ga", 0.8333, 0.0005, 0.0549], ["Ga", 0.6663, 0.1661, 0.0552], ["Ga", 0.8342, 0.4998, 0.0553], ["Ga", 0.0006, 0.8338, 0.0556], ["Ga", 0.0004, 0.3338, 0.0549], ["N", 0.0, 0.5, 0.0689], ["N", 0.1667, 0.8333, 0.0689], ["N", 0.0, 0.0, 0.0689], ["N", 0.1667, 0.3333, 0.0689], ["N", 0.3333, 0.6667, 0.0689], ["N", 0.3333, 0.1667, 0.0689], ["N", 0.5, 0.5, 0.0689], ["N", 0.6667, 0.8333, 0.0689], ["N", 0.5, 0.0, 0.0689], ["N", 0.6667, 0.3333, 0.0689], ["N", 0.8333, 0.6667, 0.0689], ["N", 0.8333, 0.1667, 0.0689], ["Ga", 0.0, 0.5, 0.1106], ["Ga", 0.1667, 0.8333, 0.1106], ["Ga", 0.0, 0.0, 0.1106], ["Ga", 0.1667, 0.3333, 0.1106], ["Ga", 0.3333, 0.6667, 0.1106], ["Ga", 0.3333, 0.1667, 0.1106], ["Ga", 0.5, 0.5, 0.1106], ["Ga", 0.6667, 0.8333, 0.1106], ["Ga", 0.5, 0.0, 0.1106], ["Ga", 0.6667, 0.3333, 0.1106], ["Ga", 0.8333, 0.6667, 0.1106], ["Ga", 0.8333, 0.1667, 0.1106], ["N", 0.1667, 0.6667, 0.1243], ["N", 0.3333, 1.0, 0.1243], ["N", 0.1667, 0.1667, 0.1243], ["N", 0.3333, 0.5, 0.1243], ["N", 0.5, 0.8333, 0.1243], ["N", 0.5, 0.3333, 0.1243], ["N", 0.6667, 0.6667, 0.1243], ["N", 0.8333, 1.0, 0.1243], ["N", 0.6667, 0.1667, 0.1243], ["N", 0.8333, 0.5, 0.1243], ["N", 0.0, 0.8333, 0.1243], ["N", 1.0, 0.3333, 0.1243], ["Ga", 0.1667, 0.6667, 0.1659], ["Ga", 0.3333, 1.0, 0.1659], ["Ga", 0.1667, 0.1667, 0.1659], ["Ga", 0.3333, 0.5, 0.1659], ["Ga", 0.5, 0.8333, 0.1659], ["Ga", 0.5, 0.3333, 0.1659], ["Ga", 0.6667, 0.6667, 0.1659], ["Ga", 0.8333, 1.0, 0.1659], ["Ga", 0.6667, 0.1667, 0.1659], ["Ga", 0.8333, 0.5, 0.1659], ["Ga", 0.0, 0.8333, 0.1659], ["Ga", 1.0, 0.3333, 0.1659], ["N", 0.0, 0.5, 0.1796], ["N", 0.1667, 0.8333, 0.1796], ["N", 0.0, 0.0, 0.1796], ["N", 0.1667, 0.3333, 0.1796], ["N", 0.3333, 0.6667, 0.1796], ["N", 0.3333, 0.1667, 0.1796], ["N", 0.5, 0.5, 0.1796], ["N", 0.6667, 0.8333, 0.1796], ["N", 0.5, 0.0, 0.1796], ["N", 0.6667, 0.3333, 0.1796], ["N", 0.8333, 0.6667, 0.1796], ["N", 0.8333, 0.1667, 0.1796], ["Ga", 0.0, 0.5, 0.2213], ["Ga", 0.1667, 0.8333, 0.2213], ["Ga", 0.0, 0.0, 0.2213], ["Ga", 0.1667, 0.3333, 0.2213], ["Ga", 0.3333, 0.6667, 0.2213], ["Ga", 0.3333, 0.1667, 0.2213], ["Ga", 0.5, 0.5, 0.2213], ["Ga", 0.6667, 0.8333, 0.2213], ["Ga", 0.5, 0.0, 0.2213], ["Ga", 0.6667, 0.3333, 0.2213], ["Ga", 0.8333, 0.6667, 0.2213], ["Ga", 0.8333, 0.1667, 0.2213], ["N", 0.1667, 0.6667, 0.2349], ["N", 0.3333, 1.0, 0.2349], ["N", 0.1667, 0.1667, 0.2349], ["N", 0.3333, 0.5, 0.2349], ["N", 0.5, 0.8333, 0.2349], ["N", 0.5, 0.3333, 0.2349], ["N", 0.6667, 0.6667, 0.2349], ["N", 0.8333, 1.0, 0.2349], ["N", 0.6667, 0.1667, 0.2349], ["N", 0.8333, 0.5, 0.2349], ["N", 0.0, 0.8333, 0.2349], ["N", 1.0, 0.3333, 0.2349], ["H", 0.3333, 1.0, 0.2566], ["H", 0.1667, 0.1667, 0.2566], ["H", 0.3333, 0.5, 0.2566], ["H", 0.5, 0.8333, 0.2566], ["H", 0.6667, 0.6667, 0.2566], ["H", 0.6667, 0.1667, 0.2566], ["H", 0.8333, 0.5, 0.2566], ["H", 0.0, 0.8333, 0.2566], ["H", 1.0, 0.3333, 0.2566], ["O", 0.7096, 0.9939, 0.8638], ["O", 0.3475, 0.6829, 0.9598], ["O", 0.8824, 0.2393, 0.7362], ["Ta", 0.6781, 0.165, 0.7148], ["Mg", 0.0837, 0.108, 0.7195], ["Ta", 0.8439, 0.1668, 0.8901], ["N", 0.6601, 0.9928, 0.6963], ["N", 0.6583, 0.4941, 0.6858], ["Ta", 0.5102, 0.3473, 0.7074], ["O", 0.4639, 0.3717, 0.7491], ["N", 0.4788, 0.9807, 0.8082], ["O", 0.7198, 0.9689, 0.7819], ["Ta", 0.188, 0.9595, 0.7591], ["Mg", 0.1536, 0.5044, 0.9323], ["N", 0.3071, 0.4013, 0.8002], ["N", 0.0886, 0.5127, 0.7387], ["N", 0.6682, 0.3323, 0.6372], ["Ta", 0.6667, 0.3712, 0.7728], ["O", 0.674, 0.3387, 0.7338], ["N", 0.4975, 0.8391, 0.9122], ["O", 0.8478, 0.0379, 0.9145], ["O", 0.9738, 0.963, 0.7527], ["O", 0.1338, 0.8155, 0.6383], ["N", 0.4972, 0.65, 0.6861], ["Ta", 0.5228, 0.8865, 0.8725], ["O", 0.8208, 0.7949, 0.6855], ["O", 0.686, 0.3302, 0.962], ["Mg", 0.6677, 0.0093, 0.9394], ["Mg", 0.1536, 0.6671, 0.6604], ["Ta", 0.2279, 0.7282, 0.7333], ["O", 0.4973, 0.5259, 0.6371], ["O", 0.0114, 0.9826, 0.6365], ["N", 0.2779, 0.4087, 0.8544], ["Ta", 0.5046, 0.6704, 0.9369], ["N", 0.9908, 0.4763, 0.9587], ["O", 0.3369, 0.5123, 0.9179], ["Ta", 0.4287, 0.3779, 0.864], ["Ta", 0.1198, 0.3166, 0.8281], ["Ta", 0.6758, 0.9873, 0.6536], ["N", 0.5218, 0.1792, 0.6948], ["O", 0.4913, 0.9771, 0.9606], ["O", 0.1706, 0.1647, 0.9164], ["Ta", 0.0082, 0.3682, 0.7653], ["O", 0.1686, 0.4994, 0.6829], ["Mg", 0.8756, 0.7795, 0.7265], ["N", 0.6702, 0.8256, 0.6381], ["N", 0.8324, 0.3555, 0.7842], ["N", 0.4177, 0.7553, 0.7403], ["O", 0.0276, 0.0158, 0.9619], ["O", 0.1739, 0.3347, 0.9591], ["N", 0.3452, 0.1536, 0.6383], ["O", 0.9905, 0.3237, 0.9124], ["O", 0.9741, 0.5078, 0.6376], ["Ta", 0.9986, 0.8374, 0.6618], ["O", 0.8541, 0.8256, 0.8088], ["O", 0.1993, 0.6898, 0.9167], ["O", 0.2486, 0.7759, 0.697], ["Ta", 0.3285, 0.8472, 0.9343], ["N", 0.5593, 0.5419, 0.8399], ["N", 0.8352, 0.3326, 0.6878], ["O", 0.4855, 0.7253, 0.7957], ["O", 0.6609, 0.6761, 0.9142], ["Ta", 0.4271, 0.586, 0.8238], ["Ta", 0.8285, 0.3538, 0.938], ["O", 0.0613, 0.7828, 0.741], ["Ta", 0.5079, 0.901, 0.7757], ["Ta", 0.2931, 0.2762, 0.7715], ["Ta", 0.0086, 0.3577, 0.7018], ["Ta", 0.8176, 0.4785, 0.6617], ["O", 0.9604, 0.2928, 0.8517], ["O", 0.0065, 0.1371, 0.8095], ["O", 0.2084, 0.3401, 0.6382], ["O", 0.9706, 0.6585, 0.6807], ["O", 0.3504, 0.3192, 0.6892], ["Ta", 0.5689, 0.7906, 0.7146], ["Ta", 0.8279, 0.6766, 0.9249], ["O", 0.5192, 0.2506, 0.7967], ["O", 0.9963, 0.8436, 0.9155], ["O", 0.6381, 0.8186, 0.9613], ["O", 0.6952, 0.7705, 0.7359], ["Ta", 0.3294, 0.5188, 0.6586], ["N", 0.8127, 0.654, 0.6382], ["N", 0.0785, 0.4361, 0.8058], ["O", 0.1307, 0.2732, 0.7548], ["O", 0.4269, 0.7148, 0.8519], ["O", 0.2572, 0.1161, 0.7357], ["O", 0.2161, 0.0918, 0.7896], ["O", 0.0919, 0.9817, 0.6887], ["O", 0.2987, 0.9826, 0.915], ["Ta", 0.3384, 0.3496, 0.9374], ["O", 0.5981, 0.0656, 0.7488], ["O", 0.3231, 0.1859, 0.9594], ["N", 0.4813, 0.503, 0.9598], ["O", 0.8266, 0.1368, 0.6365], ["O", 0.4494, 0.3609, 0.9028], ["Mg", 0.9985, 0.1696, 0.9409], ["O", 0.3974, 0.2127, 0.8472], ["Ta", 0.666, 0.6618, 0.6611], ["Ta", 0.8854, 0.9728, 0.7875], ["Mg", 0.1862, 0.1683, 0.66], ["O", 0.7011, 0.2447, 0.8378], ["O", 0.724, 0.5502, 0.7814], ["Ta", 0.1542, 0.0031, 0.9341], ["O", 0.1909, 0.8705, 0.9614], ["O", 0.8767, 0.5438, 0.8331], ["O", 0.8228, 0.5119, 0.9148], ["O", 0.8297, 0.1737, 0.9606], ["O", 0.8281, 0.6765, 0.963], ["O", 0.457, 0.0107, 0.8648], ["N", 0.3154, 0.8944, 0.7623], ["Mg", 0.7618, 0.6285, 0.8201], ["Ta", 0.5074, 0.1303, 0.8316], ["N", 0.7106, 0.1885, 0.9081], ["Ta", 0.5057, 0.1649, 0.6527], ["Ta", 0.8836, 0.3886, 0.8249], ["N", 0.311, 0.6448, 0.6372], ["O", 0.0377, 0.2122, 0.6926], ["N", 0.5253, 0.0082, 0.6376]]}, "definitions": "The barrier for holes is the channel's valence edge less the insulator's, and that for electrons is the insulator's conduction edge less the channel's. By our own rule, the glass's valence edge passes over one filled level for every 20 anions, which in oxides usually puts it 0.2 to 0.7 eV under the highest, and with nitrogen can put it further. Its conduction edge passes over up to as many empty levels that are spread over fewer than ten atoms.", "run_times": ["r²SCAN and HSE06 on the channel's crystal (4 atoms): 11 s on 16 vCPUs (Intel Xeon).", "melt, quench and vibrations of the glass with PET-MAD, 6 runs (102 atoms): 1,471 to 2,422 s each on 4 vCPUs (AMD EPYC, Intel Xeon).", "r²SCAN relaxation of the glass in the DFT code, 6 runs (102 atoms): 153 to 672 s each on 16 vCPUs (AMD EPYC, Intel Xeon).", "levels of the glass in the DFT code, once with HSE06 and twice with dielectric-dependent PBE0, 6 runs (102 atoms): 241 to 508 s each on 16 vCPUs (AMD EPYC, Intel Xeon).", "melt and quench of the insulator on the channel with PET-MAD, 10 runs (286 atoms): 893 to 1,789 s each on 16 vCPUs (AMD EPYC, Intel Xeon).", "r²SCAN relaxation of the stack in the DFT code, 10 runs (376 atoms): 402 to 567 s each on 16 vCPUs (AMD EPYC, Intel Xeon)."]}